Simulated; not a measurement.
{"formula": "YbSiF7", "space_group": "P2_1", "property": "Bader charges", "method": {"name": "r²SCAN, with Bader's analysis of the density", "program": "our DFT code", "known_error": "In our tests on over 100 crystals, our DFT code's and VASP's mean charges of an element differed by 0.01 e in the median, and by about 0.3 e at most, in perchlorates, where our DFT code's match a calculation with all the electrons."}, "notes": ["Sites are numbered by element in the order of the structure's list, and are given only where an element's atoms differ by 0.05 e or more.", "A Bader charge is not an oxidation state: in a salt it's usually smaller, and in an alloy it also counts how the atoms share the space.", "Our own script averages the atoms' charges, and gives any maximum of the density on a bond between two like atoms of a non-metal or metalloid to those atoms.", "The values leave out spin–orbit coupling.", "The remaining notes are on the crystal's structure and ground state.", "r²SCAN binds trivalent Yb too weakly, by about 0.6 eV for each Yb atom beyond its usual error, and divalent YbCl₂ by 0.4, in our tests against measurement. It also puts Yb's filled 4f levels too high, which narrows the gap of a compound of divalent Yb or closes it.", "Beside the open 4f shell of trivalent Ce, Eu or Yb, the gap in r²SCAN usually opens at the 4f levels, and was 4 to 8 times too narrow in our tests on five oxides.", "With spin–orbit coupling a gap in r²SCAN is usually too narrow, so it needn't be nearer the real one than the gap without.", "r²SCAN can choose the wrong magnetic order, or give one to a crystal that really has none."], "caution": "The crystal's structure or ground state is in some doubt; see the notes after the results.", "structure": {"cell": {"a": 5.662, "b": 5.156, "c": 7.615, "beta": 102.03}, "sites": [["Yb", "2a", 0.1629, 0, 0.1891], ["Si", "2a", 0.308, 0.0178, 0.7206], ["F", "2a", 0.0873, 0.7952, 0.7115], ["F", "2a", 0.1006, 0.2606, 0.7], ["F", "2a", 0.0908, 0.6426, 0.0353], ["F", "2a", 0.2686, 0.0064, 0.4955], ["F", "2a", 0.3534, 0.0343, 0.9465], ["F", "2a", 0.4747, 0.2859, 0.2607], ["F", "2a", 0.4791, 0.7474, 0.2769]], "relaxed_in": "r²SCAN", "starting_structure": "a guess, made by putting other elements into another crystal's structure, and relaxing or resizing it with learned potentials"}, "values": {"mean_charges_e": {"Yb": 2.42, "Si": 3.43, "F": -0.84}, "charges_of_unlike_sites_e": {"F1": -0.85, "F2": -0.84, "F3": -0.77, "F4": -0.85, "F5": -0.85, "F6": -0.85, "F7": -0.84}, "mean_basin_volumes_Å3": {"Yb": 11.6, "Si": 2.3, "F": 13.2}}, "ground_state": {"method": "r²SCAN", "program": "our DFT code", "energy_above_hull_meV_per_atom": 0, "magnetic_order": "ferromagnetic", "kind_of_order_is_decided_in_this_method": false}, "notes_on_the_results": {"notes": ["The basins leave out 2% of the cell, where the density is under 0.001 electrons per bohr³.", "The remaining notes are on the crystal's structure and ground state.", "The magnetic order is undecided, since the lowest states are too close to rank with confidence."]}, "run_times": {"this_property": ["Our DFT code, r²SCAN single point with Bader charges (18 atoms, 210 k-points, spin-polarised): 5.5 min on 16 vCPUs (Intel Xeon)."]}}